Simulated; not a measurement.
{"formula": "CeFeSi", "space_group": "P4/nmm", "property": "magnetic ground state among collinear orders", "method": {"name": "r²SCAN", "program": "dft", "known_error": "On compounds of Ce, Yb and the actinides in our tests, it told rightly whether a magnet has a net moment or is an antiferromagnet in 29 of 41, and gave moments to 30 of 43 that have no magnetic order."}, "notes": ["The moments are spins alone, and a site's is that within a sphere whose radius is about 0.4 of its atom's shortest bond.", "A real form can lie above another if it is made at high pressure or temperature. DFT can also misrank two forms, as r²SCAN puts rutile above anatase, and hcp Co above bcc.", "r²SCAN leaves the 4f electron of trivalent Ce at the Fermi level, which can make an insulator a metal. A partly filled 4f shell has several states in r²SCAN, and a calculation can end in one that is up to 0.1 eV per atom above the lowest. r²SCAN puts the magnetic metals Cr, Fe and Co too low in energy beside many of their compounds, so one that has been made can seem unstable, most of all where that element is among its competing phases.", "r²SCAN can give a metal moments that are too large, or that the real one lacks, and can choose the wrong order.", "The moment on Ce is the spin alone, without the orbital moment, which opposes the spin and is usually larger."], "caution": "Some of these results are doubtful; see the notes after them.", "structure": {"origin_choice": 2, "cell": {"a": 4.106, "c": 6.709}, "sites": [["Ce", "2c", 0.25, 0.25, 0.315], ["Fe", "2a", 0.75, 0.25, 0], ["Si", "2c", 0.25, 0.25, 0.8278]], "relaxed_in": "r²SCAN", "starting_structure": "a calculated one from the Materials Project"}, "values": {"magnetic_order": "antiferromagnetic", "kind_of_order_is_decided_in_this_method": true, "net_moment_μB_per_formula_unit": 0.0, "site_moments_μB": {"Ce": [0.78, -0.78], "Fe": [1.48, -1.48]}, "list_of_orders": [{"order": "the ground state's order (spins opposed in all of the Fe–Fe pairs at 2.90 Å, all at 6.71 Å, none of the Ce–Ce pairs at 3.82 Å and half of the Ce–Fe pairs at 2.95 Å)", "energy_meV_per_magnetic_atom": -77}, {"order": "spins opposed in all of the Fe–Fe pairs at 2.90 Å, all at 6.71 Å, all of the Ce–Ce pairs at 3.82 Å and half of the Ce–Fe pairs at 2.95 Å", "energy_meV_per_magnetic_atom": -61}, {"order": "spins opposed in all of the Fe–Fe pairs at 2.90 Å, none at 6.71 Å, all of the Ce–Ce pairs at 3.82 Å and half of the Ce–Fe pairs at 2.95 Å", "energy_meV_per_magnetic_atom": -58}, {"order": "Ce opposed to Fe (spins opposed in none of the Fe–Fe pairs at 2.90 Å, none at 6.71 Å, none of the Ce–Ce pairs at 3.82 Å and all of the Ce–Fe pairs at 2.95 Å)", "energy_meV_per_magnetic_atom": 0}]}, "measured": ["Measurements find no magnetic order, by magnetic susceptibility (a Pauli paramagnet; quoted by Isnard et al., Journal of Synchrotron Radiation, 1999)."], "ground_state": {"method": "r²SCAN", "program": "dft", "energy_above_hull_meV_per_atom": 29}, "notes_on_the_results": {"notes": ["By their coarse meshes of k-points, the list's energies can be several meV off.", "Another structure of this formula, one from Alexandria in space group C2/m, lies 10 meV per atom below the crystal.", "Fe spins are opposed in all of the Fe–Fe pairs at 2.90 Å and in none at 4.11 Å. Ce spins are parallel out to 4.11 Å, and opposed in all of the Ce–Ce pairs at 5.13 Å and in none at 5.81 Å.", "This is the lowest state found from 25 collinear starts. The list's distances and energies, per Ce or Fe atom, are from rougher runs with fewer k-points, on one structure close to the final one. With the two compared states relaxed and with the full k-points, this state lies 21 meV per Ce or Fe atom below the state that parallel spins led to. Some spins of a parallel start turned over by themselves, so there is no relaxed parallel state to compare with. The list leaves out further states, from −51 up.", "In its magnetic order, a distortion strains the crystal by up to 0.5% and shifts atoms by up to 0.02 Å, which is averaged out in the structure that is given."]}}